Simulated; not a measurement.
{"formula": "CuCrSnTe4", "space_group": "Imma", "property": "band gap", "method": {"name": "HSE06, without phonons or spin–orbit coupling", "program": "dft", "known_error": "In our tests HSE06 left no gap in two magnets that are measured to have one of about 1 eV or more."}, "notes": ["The calculation keeps the crystal's symmetry, so it could miss a gap that needs orbitals or charges to order, or atoms to pair.", "The remaining notes are on the crystal's structure and ground state.", "r²SCAN+rVV10 can give a metal moments that are too large, or that the real one lacks, and can choose the wrong order."], "structure": {"cell": {"a": 8.113, "b": 8.165, "c": 11.554}, "sites": [["Cu", "4e", 0, 0.25, 0.6303], ["Cr", "4c", 0.25, 0.25, 0.25], ["Sn", "4a", 0, 0, 0], ["Te", "8h", 0, 0.0185, 0.2528], ["Te", "8i", 0.2419, 0.25, 0.4874]], "relaxed_in": "r²SCAN+rVV10", "starting_structure": "a calculated one, made by putting other elements into a structure from the Materials Project or the Crystallography Open Database and relaxing it with the learned potential PET-OMat"}, "values": {"band_gap_eV": 0.0}, "ground_state": {"method": "r²SCAN+rVV10", "program": "dft", "energy_above_hull_meV_per_atom": 25, "band_gap_eV": 0.0, "band_gap_with_spin_orbit_eV": 0.0, "magnetic_order": "antiferromagnetic"}, "notes_on_the_results": {"notes": ["The valence and conduction bands overlap, by at least 0.08 eV.", "The remaining notes are on the crystal's structure and ground state.", "Spin–orbit coupling takes the ground state's density of states at the Fermi level from 0.22 to 0.15 per eV per atom."]}, "run_times": {"this_property": ["HSE06 single point with band energies, 2 runs (28 atoms, 9 k-points, bands at 12 k-points, spin-polarised): 21 to 22 min each on 32 vCPUs (AMD EPYC).", "PBEsol+U single point, 6 runs (28 atoms, 3 k-points, spin-polarised): 8 to 14 s each on 4 vCPUs, summing to 63 s.", "PBEsol+U search for the lowest filling of the orbitals (28 atoms, 3 k-points, spin-polarised, light settings): 17 s on 4 vCPUs (Intel Xeon 6975P-C).", "Together these used 23 vCPU-hours."]}}